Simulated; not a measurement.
{"formula": "Sr2BrClF2", "space_group": "P4mm", "property": "relaxed structure and formation energy", "method": {"name": "r²SCAN", "program": "dft", "known_error": "On oxides and halides in our tests, it missed measured formation enthalpies by 0.07 eV per atom and volumes by 1% on average. Its competing phases and elements may have used any of our builds. Put on one zero, their energies agreed within 0.13 meV per atom in nine of ten, but about one magnetic run in fifty ended in another state."}, "notes": ["A learned potential took the relaxation's first steps, and DFT finished it. No distortion of lower symmetry was looked for, except any that an order of spins or orbitals brings, so the crystal may be unstable against one.", "The hull is built from a list of measured and predicted phases of these elements, in the same method. Most of those were relaxed by a learned potential and then loosely by DFT, which in a few left the potential's cell as it was.", "A label such as Sr1 counts that element's sites, in the structure's order.", "Our list of phases has no other structure of this formula, so none was compared.", "The gap of a halide in r²SCAN is typically 25 to 35% too narrow, by our tests."], "structure": {"cell": {"a": 4.161, "c": 7.26}, "sites": [["Sr", "1a", 0, 0, 0], ["Sr", "1b", 0.5, 0.5, 0.3807], ["Br", "1a", 0, 0, 0.5545], ["Cl", "1b", 0.5, 0.5, 0.8535], ["F", "2c", 0.5, 0, 0.1936]], "relaxed_in": "r²SCAN", "before_relaxation": {"source": "a calculated one, made by putting other elements into a structure from the Materials Project or the Crystallography Open Database and relaxing it with the learned potential PET-OMat", "space_group": "P4mm", "cell": {"a": 4.202, "c": 7.37}, "sites": [["Sr", "1a", 0, 0, 0], ["Sr", "1b", 0.5, 0.5, 0.3811], ["Br", "1a", 0, 0, 0.556], ["Cl", "1b", 0.5, 0.5, 0.8536], ["F", "2c", 0.5, 0, 0.1941]]}}, "values": {"formation_energy_eV_per_atom": -3.494, "energy_above_hull_meV_per_atom": 6, "cohesive_energy_eV_per_atom": 4.82, "band_gap_eV": 6.16, "gap_is_direct": true, "least_direct_gap_eV": 6.16, "density_g_per_cm3": 4.34, "volume_Å3_per_atom": 20.95, "magnetic_order": "none", "dimensions_of_bonding": 3, "is_polar": true, "nearest_neighbours_Å": {"Sr–F": 2.48, "Sr–Cl": 3.13, "Sr–Br": 3.2}, "neighbours": {"Sr1": "4 F at 2.51 Å, 4 Cl at 3.13 Å and 1 Br at 3.23 Å [1 more Br at 4.03 Å]", "Sr2": "4 F at 2.48 Å, 4 Br at 3.20 Å and 1 Cl at 3.43 Å [1 more Cl at 3.83 Å]", "Br": "5 Sr (4 at 3.20 and 1 at 3.23 Å)", "Cl": "5 Sr (4 at 3.13 and 1 at 3.43 Å)", "F": "4 Sr (2 at 2.48 and 2 at 2.51 Å)"}, "lowest_mixture_of_other_formulas": [{"formula": "SrBrF", "space_group": "P4/nmm", "share_of_atoms": 0.5, "formation_energy_eV_per_atom": -3.39, "structure_is_from": "the Materials Project"}, {"formula": "SrClF", "space_group": "P4/nmm", "share_of_atoms": 0.5, "formation_energy_eV_per_atom": -3.609, "structure_is_from": "the Materials Project"}], "energy_above_that_mixture_meV_per_atom": 6}, "notes_on_the_results": {"notes": ["Through its 1 Br, 4 Cl and 4 F, Sr1 shares faces with 4 Sr, edges with 8 Sr, and corners with 4 Sr. Through its 4 Br, 1 Cl and 4 F, Sr2 shares faces with 4 Sr, edges with 8 Sr, and corners with 4 Sr.", "The formation energy is relative to fcc Sr (ferromagnetic in r²SCAN, unlike the real metal; the moments lower that metal by about 8 meV per Sr atom), solid Br₂, Cl₂ molecules and F₂ molecules.", "No moments survive from a start with parallel spins.", "The band gap is direct, at Γ."]}, "run_times": {"relaxation_and_ground_state": ["The learned potential PET-MAD, first guess at the structure, which DFT may not use (6 atoms): 9 s on 4 vCPUs (AMD EPYC).", "r²SCAN single point, 2 runs (6 atoms): 5 s (294 k-points) and 9 s (64 k-points, spin-polarised) on 4 vCPUs (Intel Xeon).", "r²SCAN relaxation (6 atoms, 64 k-points, 5 steps): 11 s on 4 vCPUs (Intel Xeon).", "r²SCAN single point with band energies, 2 runs (6 atoms, 64 k-points): 7 s (bands at 3 k-points) and 10 s (bands at 66 k-points) on 4 vCPUs (Intel Xeon).", "Together these used 3.4 vCPU-minutes."]}}